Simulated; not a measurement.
{"formula": "CoO", "space_group": "P6_3mc", "property": "spontaneous polarisation and its reversal", "method": {"name": "r²SCAN+U (U = 2.3 eV on Co), with a search for a non-polar structure from which the Berry phase could be followed, at 0 K", "program": "The DFT code, with our own scripts for that search", "known_error": "The error of these figures isn't known, since our tests against measurement counted no such run."}, "notes": ["Those differ slightly, which adds to the error of any difference between the runs, and can by itself fail a check.", "The remaining notes are on the crystal's structure and ground state.", "A non-collinear magnetic order, of which none was calculated, may be lower.", "In our tests on oxides, the gap in r²SCAN with a U missed measured ones by 0.5 eV on average, and was about as often too wide as too narrow.", "r²SCAN+U can choose the wrong magnetic order, or give one to a crystal that really has none."], "caution": "Some of these results are doubtful; see the notes after them.", "values": {"spontaneous_polarisation_μC_per_cm2": null, "switching_barrier_upper_bound_meV_per_atom": null, "polar_well_depth_upper_bound_meV_per_atom": null, "ideal_switching_field_upper_bound_MV_per_cm": null}, "structure": {"cell": {"a": 3.246, "c": 5.233}, "sites": [["Co", "2b", "1/3", "2/3", 0], ["O", "2b", "1/3", "2/3", 0.3799]], "relaxed_in": "r²SCAN+U (U = 2.3 eV on Co)", "starting_structure": "a calculated one from the Materials Project"}, "ground_state": {"method": "r²SCAN+U", "program": "dft", "energy_above_hull_meV_per_atom": 0, "magnetic_order": "antiferromagnetic"}, "notes_on_the_results": {"notes": ["No polarisation or barrier is given. The reference is a non-polar structure halfway to the reversed crystal, but its band edges couldn't be found. Each atom is taken straight to a nearby place of its kind in the reversed copy, so routes on which a group turns far, and most on which layers slide, aren't tried.", "Relaxed with its symmetry held, the reference has space group Cmcm, and came out 109 meV per atom above the crystal.", "With its own axes and origin, it has a = 3.403 Å, b = 5.948 Å and c = 4.481 Å, with Co at 4c (0, 0.1656, 0.25) and O at 4c (0, 0.8326, 0.25).", "The calculations for this reference didn't settle, so no depth is given for the polar well.", "With a U this crystal's electrons have several states, which weren't searched again in the reference. That could therefore lie lower, so its energy, the well's depth and the field aren't given as values. Where a reference slides back into the crystal, it is relaxed again from a symmetric filling of the orbitals, which can leave it tens of meV per atom too high.", "The remaining notes are on the crystal's structure and ground state.", "The lowest calculated mixture of competing phases rests on the fitted energy of Co, with which that metal's compounds are usually off by 0.1 eV for each of its atoms, and seldom by over 0.3. Alloys and other metal-rich compounds of Co are left out in r²SCAN+U, and one of them might lower the mixture."]}, "run_times": {"this_property": ["r²SCAN+U relaxation, 3 runs (16 atoms, 48 k-points, spin-polarised): from 17 s (2 steps) to 3.5 min (17 steps) on 16 vCPUs (AMD EPYC), summing to 5.2 min.", "r²SCAN+U relaxation, 2 runs (16 atoms, 48 k-points, spin-polarised): 12 s (2 steps) and 21 s (13 steps) on 16 vCPUs (AMD EPYC).", "r²SCAN+U single point (16 atoms, 200 k-points, spin-polarised): 19 s on 16 vCPUs (AMD EPYC).", "r²SCAN+U single point (16 atoms, 210 k-points, spin-polarised): 15 s on 16 vCPUs (AMD EPYC).", "r²SCAN+U single point with band energies, 2 runs (16 atoms, 210 k-points, bands at 88 k-points, spin-polarised): 29 to 34 s each on 16 vCPUs (AMD EPYC).", "r²SCAN+U single point with band energies, 2 runs (16 atoms, 210 k-points, bands at 88 k-points, spin-polarised): 80 s to 1.8 min each on 16 vCPUs (AMD EPYC).", "Together these used 2.8 vCPU-hours."]}}